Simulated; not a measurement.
{"property": "binding of a point defect to a dislocation", "host": "Si", "host_structure": "diamond-cubic", "dislocation": "90° Shockley partial", "burgers_vector": "1/6⟨112⟩, 2.22 Å long", "line": "⟨110⟩", "glide_plane": "{111}", "form": "glide set, with the double-period reconstruction", "defect": "Si vacancy", "series": ["Substitutes for Si, and its vacancy, at the 90° Shockley partial (double period) in Si, by defect", "Si vacancy at the dislocations of Si, by dislocation", "A vacancy at the 90° Shockley partial (double period) in diamond-cubic elements, by host"], "definition": "The defect's energy in the perfect crystal less that at its best place found at the core, each over the same cell without it, so that a positive value means attraction. The defect is defined by the atoms added and removed, and may take any shape. The main value has the Fermi level at the middle of each method's own gap, and on each side the charge that HSE06 makes stable there, among those found. The cores' own bands keep their filling.", "cell": "A periodic cell of 576 atoms, 15.4 Å long along the line, has two straight dislocations of opposite sign, joined by a ribbon of intrinsic stacking fault. Each lies 19 Å from the nearest other, and the cell was strained to cancel its mean stress, except along the line. One dislocation takes the defect.", "method": "Plane-wave PAW DFT in our DFT code, at 0 K, with no vibrations or spin–orbit coupling. Every run has a cutoff of 330 eV (the middle of its fade, and below the program's default for many elements) and Gaussian smearing of 0.01 eV. r²SCAN relaxed the structures, at its own lattice. The values in HSE06 and a dielectric-dependent r²SCAN hybrid (8.5% exact exchange, which is 1/ε∞ in r²SCAN) are single points on those. Each supercell's energy follows our DFT code's search for lower electronic states, magnetic ones included. The reference is a perfect supercell of 576 atoms with the same length along the line. Forces are under 0.02 eV/Å, at the k-point (¼, ¼, ¼). Charged cells have Kumagai and Oba's correction, with r²SCAN's static permittivity (a mean of 11.7), and the two cells are aligned by the potential at the atoms farthest from the cores. A charge counts only where our own test finds its carriers bound to the defect, and not spread through the cell or along a core. A carrier that only a hybrid's own relaxation would trap is missed.", "search": "At the core the learned potential PET-MAD made 79 relaxations, from unlike sites and from random leaps. At each charge of the main search another learned potential relaxed 59 starts. DFT relaxed 9 structures: the lowest of those and some sites picked for their strain or bonding, and at other charges its own lowest. The perfect crystal was searched likewise, with 15 in DFT.", "known_errors": "This kind of calculation missed its small check against measurements. In Si, r²SCAN binds neutral O 44% and neutral B 90% more strongly than measured, and neutral Au 53% more weakly, though measurements average over sites. A weaker check of sites, mostly against images of nitride alloys, passed with 9 of 10: in eight cases in GaN, AlN and diamond (four from one experiment) r²SCAN puts the solute on the observed side of the core, as its size alone would, and in GaN it picks the dislocation that gathers more Al, but not the one that gathers more Mg. Binding energies in other hosts, and the charge levels, are unchecked. In 15 repeats, a cell with 1.8 times the atoms changed r²SCAN's binding by 0.025 eV (3%) on average, and by up to 0.08 eV (20%) for a charged dopant in GaAs. In 5, a longer line changed it by 0.016 eV (1%) on average. In 29 random cases, two searches from different seeds, one twice as wide and neither with exchanges of atoms, gave main values within 0.05 eV in 25. For a vacancy and an interstitial in SiC they differed by 0.6 and 0.7 eV (19 and 66%). In 6 cases the energy at some charge differed by over 0.1 eV, so the other charges and the levels are less sure. On 67 bindings in 14 semiconductors, r²SCAN in VASP differed by 0.024 eV (2%) on average, and at most by 0.18 eV (43%), for Cu in InP. That leaves out five in which VASP ended in another spin state, and those in which it gave no value. In 58 tests of r²SCAN, PBEsol and RPBE on small cells, these settings gave forces within 0.5% of those at 600 eV with the default cores.", "charge": {"at_the_core": 0, "in_the_perfect_crystal": 0}, "binding_energy_eV": {"r²SCAN": 2.02, "HSE06": 2.14, "dielectric-dependent r²SCAN hybrid": 2.12}, "agreement": "All find attraction. They span 0.12 eV, or 6% of their mean size.", "by_charge": {"+2": {"r²SCAN at the core": "not calculated", "r²SCAN in the perfect crystal": "4 Si at 2.33–2.39 Å from the defect's middle, 0.0 μB, and metastable, as freeing carriers to a band gains 0.08 eV"}, "+1": {"r²SCAN at the core": "not calculated", "r²SCAN in the perfect crystal": "4 Si at 2.23–2.38 Å from the defect's middle, 1.0 μB"}, "0": {"r²SCAN at the core": "4 Si at 2.04–2.30 Å from the defect's middle, 0.0 μB", "r²SCAN in the perfect crystal": "4 Si at 2.08–2.09 Å from the defect's middle, 0.0 μB", "binding_eV": {"r²SCAN": 2.02, "HSE06": 2.14}}, "−1": {"r²SCAN at the core": "4 Si at 2.01–2.27 Å from the defect's middle, 1.0 μB, but not stable while the clean core is neutral, so the core itself may hold these carriers", "r²SCAN in the perfect crystal": "4 Si at 1.97–2.15 Å from the defect's middle, 1.0 μB"}, "−2": {"r²SCAN at the core": "4 Si at 1.69–2.26 Å from the defect's middle, 0.0 μB, but not stable while the clean core is neutral, so the core itself may hold these carriers", "r²SCAN in the perfect crystal": "a central Si with 6 Si at 2.64–2.66 Å, 0.0 μB"}}, "charge_levels": {"about": "Transitions between the charges that count, in eV above the perfect crystal's valence edge, so with no shallow, hydrogen-like ones. HSE06 has only the charges that r²SCAN makes stable, or nearly so, in or near its gap, at the core or in the crystal. The core's are given only within the window in which the clean core stays neutral, as judged by the clean array's bands and by opening a bond to trap two carriers.", "r²SCAN": {"crystal's_gap": 0.77, "in_the_perfect_crystal": {"+1/0": 0.03, "0/−1": 0.56, "−1/−2": 0.71}, "window": [0.07, 0.59], "at_the_core": "none found", "binding_eV_with_the_Fermi_level_at_the_window's_ends": [2.02, 1.99]}, "HSE06": {"crystal's_gap": 1.15, "in_the_perfect_crystal": {"+2/+1": 0.07, "+1/0": 0.12, "0/−1": 0.79, "−1/−2": 0.94}, "window": [0.09, 0.97], "at_the_core": "none found", "binding_eV_with_the_Fermi_level_at_the_window's_ends": [2.1, 1.93]}}, "by_place": {"about": "r²SCAN's binding at each unlike place that it relaxed, with the charge 0 there and in the perfect crystal.", "columns": ["x from the core's middle (Å)", "y", "the clean site's volume (% over the crystal's)", "nearest atoms", "binding (eV)"], "rows": [[0.6, -0.5, 0.0, "4 Si at 2.04–2.30 Å from the defect's middle", 2.02], [-0.6, -0.5, 0.8, "4 Si at 2.03–2.27 Å from the defect's middle", 2.01], [0.1, -2.7, -2.1, "4 Si at 2.03–2.19 Å from the defect's middle", 1.79], [-11.0, -8.9, 0.1, "4 Si at 2.07–2.10 Å from the defect's middle", 0.06, "between the dislocations"]]}, "structures_in_r²SCAN": {"about": "Of the main states. Atoms are given in Å from the middle of the defect, with z along the line, and at the core y normal to {111}. The crystal's nearest neighbours are 2.36 Å apart.", "clean_core": {"period_ang": 7.7, "in_7.70_ang_of_line": {"rings_of_3_4_5_or_7_atoms": {"5": 4, "7": 8}, "atoms_without_their_four_usual_neighbours": {}}, "shortest_and_longest_bonds_ang": {"Si–Si": [2.31, 2.46]}, "least_and_greatest_bond_angle_deg": [94, 134]}, "at_the_core": {"ang_from_the_core's_middle": 0.8, "side": "the extra half-plane's (compressed)", "clean_site's_Voronoi_volume_percent_over_the_crystal's": 0.0, "clean_site's_neighbours": {"Si": 4}, "electron's_potential_energy_at_the_clean_site_over_the_far_atoms'_eV": -0.1, "nearest_atoms": "4 Si at 2.04–2.30 Å from the defect's middle", "ang_off_its_site": 0.0, "host_atoms_that_moved_over_0.3_bonds": 0, "moment_added_to_the_cell_muB": 0.0, "atoms": ["Si -0.72 0.81 1.73", "Si -0.59 -1.85 -0.80", "Si -0.08 0.52 -2.10", "Si 1.87 0.14 1.33", "Si 0.32 -2.83 1.23", "Si 3.12 0.95 -0.56", "Si -3.13 0.12 1.16", "Si 2.19 0.10 -2.53", "Si -0.62 3.20 1.38", "Si 2.51 -2.14 1.30", "Si -0.55 3.03 -2.38", "Si 0.42 -3.05 -2.55", "Si -0.67 -2.22 3.31", "Si -2.70 -2.92 -0.74", "Si -1.15 0.01 3.95", "Si -1.26 -0.08 -3.98"]}, "in_the_perfect_crystal": {"nearest_atoms": "4 Si at 2.08–2.09 Å from the defect's middle", "moment_added_to_the_cell_muB": 0.0, "relaxation_volume_from_the_cell's_pressure_ang3": -21.2, "atoms": ["Si -1.02 0.41 1.77", "Si -0.14 -2.06 0.26", "Si 1.90 0.82 -0.27", "Si -0.73 0.82 -1.78", "Si -1.05 2.90 1.81", "Si 3.12 0.02 1.75", "Si -3.08 0.02 -1.81", "Si 1.02 -2.95 -1.75", "Si 2.21 3.15 -0.08", "Si -2.23 -3.13 0.07", "Si -0.02 -0.06 3.85", "Si -3.32 -0.06 1.95", "Si -1.05 3.15 -1.95", "Si 0.05 0.04 -3.85", "Si 1.07 -3.13 1.98", "Si 3.31 0.04 -1.98"]}}, "run_times": ["r²SCAN relaxation of the host alone in the dipole's cell, with a search for lower electronic states, in our DFT code (576 atoms): 339 s on 32 vCPUs (AMD EPYC).", "a search of a defect's sites and shapes, with the learned potential PET-MAD, 2 runs (576 atoms): 171 to 382 s each on 16 vCPUs (AMD EPYC, Intel Xeon).", "r²SCAN relaxation of the defect in the dipole's cell, with a search for lower electronic states, in our DFT code, 9 runs (575 atoms): 336 to 2,708 s each on 32 vCPUs (AMD EPYC).", "relaxations with a learned potential, and not DFT, 9 runs (575 atoms): 5 to 16 s each on one shared H100.", "HSE06 single point of the defect in the dipole's cell, with a search for lower electronic states, in our DFT code, 2 runs (575 atoms): 39 to 45 s each on one H200.", "HSE06 single point of the host alone in the dipole's cell, with a search for lower electronic states, in our DFT code (576 atoms): 44 s on one H200.", "HSE06 single point of the defect in the dipole's cell, with a search for lower electronic states, in our DFT code (575 atoms): 48 s on one H100.", "r²SCAN relaxation of carriers that the clean core traps, in the dipole's cell, with a search for lower electronic states, in our DFT code, 2 runs (576 atoms): 328 to 339 s each on 32 vCPUs (AMD EPYC).", "dielectric-dependent r²SCAN hybrid single point of the defect in the dipole's cell, with a search for lower electronic states, in our DFT code (575 atoms): 53 s on one H200.", "dielectric-dependent r²SCAN hybrid single point of the host alone in the dipole's cell, with a search for lower electronic states, in our DFT code (576 atoms): 54 s on one H200.", "r²SCAN relaxation of the host alone in the perfect supercell, with a search for lower electronic states, in our DFT code (576 atoms): 321 s on 32 vCPUs (AMD EPYC).", "r²SCAN relaxation of the defect in the perfect supercell, with a search for lower electronic states, in our DFT code, 11 runs (575 atoms): 535 to 1,162 s each on 32 vCPUs (AMD EPYC).", "r²SCAN relaxation of the defect in the perfect supercell, with a search for lower electronic states, in our DFT code, 4 runs (575 atoms): 35 to 52 s each on one H100.", "HSE06 single point of the defect in the perfect supercell, with a search for lower electronic states, in our DFT code, 2 runs (575 atoms): 50 to 51 s each on one H100.", "HSE06 single point of the host alone in the perfect supercell, with a search for lower electronic states, in our DFT code (576 atoms): 47 s on one H100.", "HSE06 single point of the defect in the perfect supercell, with a search for lower electronic states, in our DFT code, 3 runs (575 atoms): 43 to 54 s each on one H200.", "dielectric-dependent r²SCAN hybrid single point of the defect in the perfect supercell, with a search for lower electronic states, in our DFT code (575 atoms): 54 s on one H200.", "dielectric-dependent r²SCAN hybrid single point of the host alone in the perfect supercell, with a search for lower electronic states, in our DFT code (576 atoms): 56 s on one H200."]}